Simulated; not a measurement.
{"formula": "Fe7Al3", "space_group": "C2/m", "property": "magnetic ground state among collinear orders", "method": {"name": "r²SCAN", "program": "dft", "known_error": "On metals of V to Ni other than oxides and halides in our tests, it told rightly whether a magnet has a net moment or is an antiferromagnet in 82 of 96, made strong magnets' net moments 14% too large on average, and gave moments to 13 of 22 that have no magnetic order. Its competing phases and elements may have used one too. Put on one zero, their energies agreed within 0.13 meV per atom in nine of ten, but about one magnetic run in fifty ended in another state."}, "notes": ["The moments are spins alone, and a site's is that within a sphere whose radius is about 0.4 of its atom's shortest bond.", "A label such as Fe1 counts that element's sites, in the structure's order.", "Moments that are too large can reverse the polarisation's sign, as they do in iron.", "r²SCAN puts the magnetic metals Cr, Fe and Co too low in energy beside many of their compounds, so one that has been made can seem unstable, most of all where that element is among its competing phases.", "In our tests r²SCAN made most magnetic metals' net moments too large, a few by over half. A weak moment can be several times too large, and even a large one may not be real."], "caution": "Some of these results are doubtful; see the notes after them.", "structure": {"cell": {"a": 13.132, "b": 3.8, "c": 5.115, "beta": 105.25}, "sites": [["Fe", "2a", 0, 0, 0], ["Fe", "4i", 0.1967, 0, 0.614], ["Fe", "4i", 0.4023, 0, 0.1775], ["Fe", "4i", 0.397, 0, 0.6798], ["Al", "2c", 0, 0, 0.5], ["Al", "4i", 0.2005, 0, 0.1234]], "relaxed_in": "r²SCAN", "starting_structure": "a calculated one from the Alexandria database"}, "values": {"magnetic_order": "ferromagnetic", "kind_of_order_is_decided_in_this_method": true, "net_moment_μB_per_formula_unit": 17.16, "magnetisation_T": 1.62, "site_moments_μB": {"Fe1": 2.69, "Fe2": 2.51, "Fe4": 2.69, "Fe3": 2.61, "Al1": -0.14, "Al2": -0.11}, "spin_polarisation_at_fermi_level_percent": -11, "list_of_orders": [{"order": "parallel spins", "energy_meV_per_magnetic_atom": 0}, {"order": "spins opposed in none of the Fe2–Fe4 pairs at 2.54 Å, none of the Fe3–Fe4 pairs at 2.54 Å, all of the Fe2–Fe4 pairs at 2.57 Å, none of the Fe1–Fe3 pairs at 2.58 Å and none of the Fe3–Fe4 pairs at 2.59 Å", "energy_meV_per_magnetic_atom": 55}, {"order": "spins opposed in none of the Fe2–Fe4 pairs at 2.54 Å, none of the Fe3–Fe4 pairs at 2.54 Å, none of the Fe2–Fe4 pairs at 2.57 Å, none of the Fe1–Fe3 pairs at 2.58 Å and all of the Fe3–Fe4 pairs at 2.59 Å", "energy_meV_per_magnetic_atom": 83}, {"order": "spins opposed in all of the Fe2–Fe4 pairs at 2.54 Å, none of the Fe3–Fe4 pairs at 2.54 Å, none of the Fe2–Fe4 pairs at 2.57 Å, none of the Fe1–Fe3 pairs at 2.58 Å and none of the Fe3–Fe4 pairs at 2.59 Å", "energy_meV_per_magnetic_atom": 146}]}, "ground_state": {"method": "r²SCAN", "program": "dft", "energy_above_hull_meV_per_atom": 36}, "notes_on_the_results": {"notes": ["By their coarse meshes of k-points, the list's energies can be several meV off.", "The polarisation is averaged over about 0.1 eV, and is negative since it favours the minority spin.", "The crystal's relaxation moved far from the starting structure.", "This is the lowest state found from 43 collinear starts. The list's distances and energies, per Fe, are from rougher runs with fewer k-points, on the structure relaxed from parallel spins. One opposed order ends in a cell of another shape, which differs from this one by a strain of up to 16%, and lies 32 meV per Fe above this state. That isn't a coupling of the spins. The list leaves out further states, from +124 up."]}}